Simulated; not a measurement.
{"formula": "Ba2PdPoO6", "space_group": "Fm-3m", "property": "effective masses", "method": {"name": "r²SCAN without spin–orbit coupling or phonons, as the bare bands' conductivity masses, averaged over each edge's carriers at 300 K", "program": "The DFT code and BoltzTraP2 26.3.1"}, "notes": ["The distance to the next band is the least at one k-point, among the states within 0.1 eV of the edge.", "Spin–orbit coupling on its heavy atoms can change the masses markedly.", "Coordinates of k are in the reciprocal axes of the conventional cell.", "The remaining notes are on the crystal's structure and ground state.", "Nearly all the compounds of Po from which the hull is built are copies of like elements' compounds, so a missing competing phase is likelier than usual.", "The ground state's two gaps alone don't show whether spin–orbit coupling has inverted the bands.", "Without spin–orbit coupling, the gap in r²SCAN of a compound of Pb, Bi or Po can be far wider than the real one, as it is in PbTe and Bi₂Te₃.", "With spin–orbit coupling a gap in r²SCAN is usually too narrow, unless the bands are inverted, so it needn't be nearer the real one than the gap without."], "caution": "Some of these results are doubtful; see the notes after them.", "structure": {"cell": {"a": 8.385}, "sites": [["Ba", "8c", 0.25, 0.25, 0.25], ["Pd", "4a", 0, 0, 0], ["Po", "4b", 0.5, 0.5, 0.5], ["O", "24e", 0.2429, 0, 0]], "relaxed_in": "r²SCAN", "starting_structure": "a guess, made by putting other elements into another crystal's structure, with its cell estimated from like compounds, by learned potentials and a fit to DFT's volumes"}, "values": {"electron_mass_mₑ": 0.27, "electron_density_of_states_mass_mₑ": 3.0, "effective_density_of_conduction_states_at_300_K_per_cm3": 1.3e+20, "conduction_bottom_at": "near k = (0.48, 0.48, 0.01)", "distance_to_the_next_conduction_band_eV": 0.0, "hole_mass_mₑ": 0.076, "hole_density_of_states_mass_mₑ": 0.27, "effective_density_of_valence_states_at_300_K_per_cm3": 3.5e+18, "valence_top_at": "L", "distance_to_the_next_valence_band_eV": 1.17}, "ground_state": {"method": "r²SCAN", "program": "dft", "energy_above_hull_meV_per_atom": 0, "magnetic_order": "none"}, "notes_on_the_results": {"notes": ["Spin–orbit coupling may invert these bands, which would make these masses false."], "on_the_method": {"known_error": "Spin–orbit coupling takes much of this crystal's gap, so these masses can be far off, which our tests don't cover."}}, "run_times": {"this_property": ["r²SCAN single point with band energies, 3 runs (10 atoms, 6×6×6 k-mesh): from 7 s (bands at 1 k-point) to 17 s (bands at 95 k-points) on 4 vCPUs (Intel Xeon), summing to 34 s.", "r²SCAN single point with band energies, 4 runs (10 atoms, 6×6×6 k-mesh): from 10 s (bands at 251 k-points) to 22 s (bands at 320 k-points) on 16 vCPUs (Intel Xeon), summing to 64 s.", "BoltzTraP2, band interpolation and Boltzmann transport (10 atoms, 3 bands, 580 irreducible k-points): 14 s on 4 vCPUs (Intel Xeon).", "Together these used 20 vCPU-minutes."]}}